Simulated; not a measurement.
{"formula": "Ce5Si3", "space_group": "I4/mcm", "property": "magnetic moments under pressure", "method": {"name": "r²SCAN, from cells of slightly less and more volume with the shape and atoms relaxed, at 0 K", "program": "dft", "known_error": "In our tests of r²SCAN on three strongly magnetic metals, the net moment's fall with pressure was within 12% of the measured one in two of them, but three times too small in YFe₂, and in 29 crystals whose d ln m/d ln V was 1 or more, another meta-GGA found no magnetic order in half, and typically differed by a factor of two in the rest."}, "notes": ["The remaining notes are on the crystal's structure and ground state.", "r²SCAN leaves the 4f electron of trivalent Ce at the Fermi level, which can make an insulator a metal. A partly filled 4f shell has several states in r²SCAN, and a calculation can end in one that is up to 0.1 eV per atom above the lowest.", "r²SCAN can give a metal moments that are too large, or that the real one lacks, and can choose the wrong order."], "caution": "Some of these results are doubtful; see the notes after them.", "structure": {"cell": {"a": 7.852, "c": 12.971}, "sites": [["Ce", "4c", 0, 0, 0], ["Ce", "16l", 0.1822, 0.6822, 0.1528], ["Si", "4a", 0, 0, 0.25], ["Si", "8h", 0.3882, 0.8882, 0]], "relaxed_in": "r²SCAN", "starting_structure": "a calculated one from the Materials Project"}, "values": {"log_moment_slope_with_log_volume": 1.96, "hydrostatic_bulk_modulus_GPa": 55.5}, "ground_state": {"method": "r²SCAN", "program": "dft", "energy_above_hull_meV_per_atom": 0, "magnetic_order": "ferromagnetic"}, "notes_on_the_results": {"notes": ["With 2% less and more volume (steps of 0.02 in ln V), and the shape and atoms relaxed, in the same magnetic order, the pressure changes by +1.15 and −1.07 GPa, which is a bulk modulus of 55.5 GPa. Each 1% of volume changes a by 0.27% and c by 0.45%.", "The integral of the spin density's size, which is 0.92 μB per atom, changes by −4.23% when squeezed and by +3.62% when stretched, so d ln m/d ln V is 1.96. The net moment changes by −0.277 and +0.234 μB per formula unit.", "Its elastic constants give a hydrostatic bulk modulus of 59.8 GPa instead, so the modulus and any slopes are rough.", "The remaining notes are on the crystal's structure and ground state.", "Learned potentials relaxed some other structures of this formula and put them higher, and DFT didn't calculate them, so one may still be lower."]}, "run_times": {"this_property": ["r²SCAN relaxation in a fixed cell, 5 runs (16 atoms, 245 k-points, spin-polarised): from 2.2 min (3 steps) to 4.3 min (5 steps) on 16 vCPUs (AMD EPYC), summing to 14 min."]}}